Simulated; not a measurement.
{"formula": "SiS2", "space_group": "Ibam", "property": "relaxed structure and formation energy", "method": {"name": "r²SCAN+rVV10", "program": "dft", "known_error": "On crystals of molecules or chains in our tests, it missed measured formation enthalpies by 0.07 eV per atom and volumes by 3% on average. Its competing phases and elements may have used any of our builds. Put on one zero, their energies agreed within 0.13 meV per atom in nine of ten, but about one magnetic run in fifty ended in another state."}, "notes": ["The hull is built from a list of measured and predicted phases of these elements, in the same method. Most of those were relaxed by a learned potential and then loosely by DFT, which in a few left the potential's cell as it was.", "The formation energy is relative to diamond Si and orthorhombic S₈.", "A real form can lie above another if it is made at high pressure or temperature. DFT can also misrank two forms, as r²SCAN puts rutile above anatase, and hcp Co above bcc.", "The gap in r²SCAN+rVV10 is typically 20 to 30% too narrow, by our tests."], "caution": "Some of these results are doubtful; see the notes after them.", "structure": {"cell": {"a": 5.535, "b": 9.546, "c": 5.524}, "sites": [["Si", "4a", 0, 0, 0.25], ["S", "8j", 0.211, 0.1184, 0]], "relaxed_in": "r²SCAN+rVV10", "before_relaxation": {"source": "a calculated one from the Alexandria database", "space_group": "Ibam", "cell": {"a": 8.496, "b": 8.629, "c": 5.598}, "sites": [["Si", "4a", 0, 0, 0.25], ["S", "8j", 0.1354, 0.1335, 0]]}}, "values": {"formation_energy_eV_per_atom": -0.747, "energy_above_hull_meV_per_atom": 7, "cohesive_energy_eV_per_atom": 4.4, "band_gap_eV": 3.09, "gap_is_direct": false, "least_direct_gap_eV": 3.43, "density_g_per_cm3": 2.1, "volume_Å3_per_atom": 24.32, "magnetic_order": "none", "dimensions_of_bonding": 1, "is_polar": false, "nearest_neighbours_Å": {"Si–S": 2.13}, "neighbours": {"Si": "4 S at 2.13 Å [SiS₄ tetrahedron, angles 99 to 116°]", "S": "2 Si at 2.13 Å (81° apart)"}, "shortest_distances_of_other_pairs_Å": {"Si–Si": 2.76}, "lowest_mixture_of_other_formulas": [{"formula": "SiS", "space_group": "Pmna", "share_of_atoms": 0.667, "formation_energy_eV_per_atom": -0.44, "structure_is_from": "the Materials Project"}, {"formula": "S", "share_of_atoms": 0.333}], "energy_above_that_mixture_meV_per_atom": -453}, "measured": ["Measured at an unlisted temperature: a = 5.600 Å, b = 9.550 Å and c = 5.530 Å (Zintl and Loosen, Zeitschrift für Physikalische Chemie, 1935; COD 1010272). Cells that old were often given in kX units, and so may be 0.2% too short. The relaxed volume is 1.3% smaller. In the measured cell, the relaxed fractional coordinates put every atom within 0.02 Å of its measured place.", "The measured melting point is 1363 K (quoted by Woitke et al., arXiv:1712.01010, 2017).", "The measured heat capacity is 20.54 J/(K·mol of atoms), at 298 K, by adiabatic calorimetry (quoted by Chandrasekharaiah and Margrave, Journal of Physical and Chemical Reference Data, 1994).", "Measured: cohesive energy 4.21 eV per atom (heats of formation).", "Measured: density 2.02 g/cm³ (orthorhombic).", "Measured: density 2 g/cm³.", "Measured: density 2020 kg/m³ (298 K).", "Measured: formation enthalpy -250.6 kJ/mol (298 K).", "Measured: formation enthalpy -250 kJ/mol (298 K, thermochemical tables).", "Measured: volume 24.96 Å³/atom (diffraction).", "Measured: volume 24.65 Å³/atom (diffraction)."], "notes_on_the_results": {"notes": ["DFT reaches this structure both by itself and after a learned potential has taken the relaxation's first steps. No distortion of lower symmetry was looked for, except any that an order of spins or orbitals brings, so the crystal may be unstable against one.", "The crystal's relaxation moved far from the starting structure.", "Through its 4 S, Si shares edges with 2 Si.", "The strongest bonds, judged by their lengths, form chains, and the shortest contact between those is S–S at 3.74 Å.", "The crystal lies 7 meV per atom above another structure of this formula, one from the Materials Project in space group P2_1/c, whose strongest bonds, judged by their lengths, form layers. That structure has a formation energy of −0.753 eV per atom and 22.9 Å³ per atom, and is listed with 12 atoms in its primitive cell. On its own mesh of k-points, that structure's gap is 3.4 eV in r²SCAN+rVV10.", "No moments survive from a start with parallel spins.", "The band gap is indirect, from a point near k = (0.55, 0, 0) to a point near k = (0, 1, 0.17). The least direct gap lies at the zone-boundary point k = (0, 1, 0). Here k is in the reciprocal axes of the conventional cell."]}, "run_times": {"relaxation_and_ground_state": ["The learned potential PET-MAD, first guess at the structure, which DFT may not use (6 atoms): 12 s on 4 vCPUs (AMD EPYC).", "r²SCAN+rVV10 single point, 2 runs (6 atoms, spin-polarised): 5 s (48 k-points) and 5 s (45 k-points) on 4 vCPUs (AMD EPYC).", "r²SCAN+rVV10 relaxation, 4 runs (6 atoms): from 6 s (72 k-points, 2 steps) to 12 s (48 k-points, 12 steps) on 4 vCPUs (AMD EPYC), summing to 36 s.", "r²SCAN+rVV10 relaxation (6 atoms, 245 k-points, 2 steps): 5 s on 16 vCPUs (AMD EPYC).", "r²SCAN+rVV10 single point with band energies, 2 runs (6 atoms, 72 k-points): 7 s (bands at 18 k-points) and 8 s (bands at 97 k-points) on 4 vCPUs (AMD EPYC).", "Together these used 6.2 vCPU-minutes."]}}